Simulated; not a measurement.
{"material": "amorphous ZrO₂", "defect": "Ge in place of Zr", "method": "These results are calculated by density functional theory, in the hybrid HSE06 unless a key names another functional. The film is modelled by 6 periodic cells, with no surface, which were chosen from 12 for a low energy and a wide gap. First the learned potential PET-MAD-S 1.6 quenched them from the melt at about 70 K/ps, with springs to keep hot anions from pairing. r²SCAN then aged each by keeping whichever of over 100 local disturbances lowered it, and r²SCAN+rVV10 relaxed it to zero stress. Plain r²SCAN then relaxed its atoms once more. Each site is a random Zr atom of a cell. The film only relaxes about the defect, and isn't melted or annealed with it, so an impurity that was there during growth may be bonded otherwise. Our plane-wave PAW DFT code relaxed each charge at fixed volume and spin, first in r²SCAN (500 eV) from distorted starts and from the neighbouring charges' structures, and then in HSE06 (450 eV) from the best of those, at Γ. Spin–orbit coupling and zero-point motion are left out. Charged cells have Kumagai and Oba's correction, and vertical levels that of Gake et al., both in our own code, with the film's dielectric constants from perturbation theory in r²SCAN, at Γ in one to three of its cells.", "known_error": "In our tests, mostly on vacancies, H and main-group guests in oxides and nitrides, a site's thermodynamic level in HSE06 moved by 0.05 eV in VASP at the same structures (root mean square), by 0.2 in a cell four times as large, and by 0.2 with 60% more starts, which moved a mean of six sites by 0.1. Most hardly moved, and a few by 1 eV or more. Those starts moved HSE06's vertical levels by 0.4 eV, and formation energies in both HSE06 and r²SCAN by 0.2, apart from two sites in Si₃N₄. Where we compared them, HSE06's gaps of such cells lay from about 1.5 eV under measured ones (SiO₂ and AlN) to about 1 over (Nb₂O₅), so whether a level near an edge is in a real film's gap isn't settled.", "check_against_measurements": "In HSE06, eleven vertical levels in amorphous oxides were 0.9 eV from measured absorption, photoemission and detrapping energies (root mean square), which misses our bar of 0.6, though an absorption also has the attraction that these leave out. The error in a change was 1.2 eV, against 2.1 for predicting none. HSE06's thermodynamic levels in two silicate glasses failed against redox potentials in melts: under 80% of pairs were in order, and changes were worse than predicting none. A melt compensates each charge and these cells don't, and the errors follow the defect's charge, by about 1 eV for each unit.", "definitions": "A level is the Fermi level at which two relaxed charges are equal in energy, whatever barrier lies between them. A vertical level keeps the atoms of its first charge, and has no attraction between electron and hole. Each method's edges are its own highest filled and lowest empty levels of the same cell with nothing added. They can be tail states, and they and the film's own traps can lie on the miscoordinated atoms that a fast quench leaves. U is the level at which a charge gains an electron less that at which it loses one. It is given only at sites where every carrier is on or beside the defect, and the spin on the Ge changes in both steps with no bond between anions made or broken, so its mean needn't be the difference of the mean levels. A carrier counts as spread if under about half of it lies in a sphere of 15 atoms' volume. So small a cell can't hold a shallow, hydrogen-like state. A state with no unpaired electron is spin-restricted. Each method has its own state of each charge, which is the lowest that it found, except that one with a spread carrier has to be 0.7 eV lower to count, and one with a carrier trapped elsewhere 0.5 eV. Charges that weren't tried can be lower, as the film itself can trap further carriers. A bond is any contact within 0.45 Å of the covalent radii's sum that no third atom bridges at over 80°. Formation energies have the Fermi level at the method's own valence edge, and exchange atoms with Ge and ω-Zr. They leave out what the glass itself gained, where undoing the defect shows a gain. If the Ge held all the change, its formal valence would be the charge plus 4. An atom's spin or share is that in its Voronoi cell.", "charges_tried": ["+1", "0", "−1", "−2"], "site": "5 of 6", "place_angstrom": [8.42, 3.24, 0.89], "bonds_of_the_Zr_that_was_there_in_r2scan": "O at 2.05, O at 2.06, O at 2.11, O at 2.17, O at 2.30, O at 2.39, O at 2.41, O at 2.57 Å", "the_host_cells_atoms_by_number_of_bonds_in_r2scan": {"O": {"2": 2, "3": 42, "4": 27, "5": 1}, "Zr": {"5": 1, "6": 13, "7": 16, "8": 6}}, "structure_before_relaxing_made_from_the_r2scan_host": {"lattice_angstrom": [[11.204, 0.225, 0.148], [0.222, 10.818, -0.21], [0.147, -0.21, 11.094]], "positions_angstrom": {"O1": [10.89, 10.2, 6.5], "O2": [0.36, 4.47, 8.98], "O3": [2.7, 1.7, 4.26], "O4": [1.97, 10.28, 7.81], "O5": [10.08, 2.82, 10.54], "O6": [5.48, 2.83, 4.78], "O7": [5.04, 0.45, 3.21], "O8": [6.17, 8.89, 4.09], "O9": [1.92, 9.09, 10.5], "O10": [4.14, 3.15, 9.76], "O11": [0.84, 1.11, 2.37], "O12": [7.77, 1.85, 2.73], "O13": [2.63, 1.55, 0.39], "O14": [1.19, 3.8, 0.32], "O15": [4.67, 7.08, 9.78], "O16": [3.24, 2.9, 6.46], "O17": [1.28, 7.68, 4.29], "O18": [2.52, 5.21, 7.84], "O19": [7.47, 0.06, 6.06], "O20": [2.7, 5.44, 1.47], "O21": [10.28, 1.81, 4.56], "O22": [6.87, 7.38, 0.7], "O23": [0.3, 4.13, 6.04], "O24": [10.19, 2.56, 7.76], "O25": [10.8, 9.93, 1.43], "O26": [4.38, 7.54, 1.71], "O27": [7.12, 6.85, 3.22], "O28": [11.03, 7.25, 10.78], "O29": [4.79, 0.23, 5.97], "O30": [9.69, 4.94, 4.52], "O31": [9.7, 10.87, 9.05], "O32": [9.7, 5.46, 0.85], "O33": [10.07, 2.91, 2.05], "O34": [9.14, 7.84, 1.9], "O35": [2.51, 10.11, 5.38], "O36": [2.15, 5.13, 4.26], "O37": [9.0, 8.88, 10.55], "O38": [9.23, 0.97, 0.76], "O39": [6.36, 2.26, 7.9], "O40": [8.51, 8.19, 6.68], "O41": [6.8, 10.05, 9.03], "O42": [8.43, 10.26, 3.4], "O43": [9.81, 7.74, 4.38], "O44": [4.18, 0.34, 8.48], "O45": [7.2, 5.64, 5.64], "O46": [0.42, 6.78, 6.59], "O47": [3.89, 7.79, 4.62], "O48": [4.35, 9.53, 10.66], "O49": [1.83, 1.82, 8.64], "O50": [10.95, 10.18, 3.94], "O51": [1.6, 7.66, 1.62], "O52": [2.91, 10.03, 2.82], "O53": [8.48, 4.42, 7.31], "O54": [7.82, 2.66, 5.45], "O55": [4.72, 5.53, 3.45], "O56": [4.66, 5.13, 5.95], "O57": [5.74, 7.42, 6.9], "O58": [7.32, 7.23, 9.29], "O59": [0.99, 1.46, 6.32], "O60": [2.79, 7.69, 7.61], "O61": [0.53, 0.34, 10.2], "O62": [7.14, 1.96, 10.75], "O63": [0.31, 8.46, 8.47], "O64": [6.81, 9.99, 0.74], "O65": [9.6, 6.25, 8.82], "O66": [7.54, 4.67, 2.09], "O67": [2.15, 6.25, 10.26], "O68": [5.98, 4.94, 8.21], "O69": [3.77, 3.03, 2.38], "O70": [11.19, 6.23, 2.79], "O71": [7.97, 4.44, 10.28], "O72": [5.27, 4.54, 0.44], "Zr73": [6.42, 3.89, 6.37], "Zr74": [3.07, 7.94, 0.08], "Zr75": [6.74, 1.24, 4.27], "Zr76": [5.82, 5.89, 1.76], "Zr77": [6.13, 8.51, 10.31], "Zr78": [9.62, 4.12, 9.04], "Zr79": [3.2, 1.03, 2.34], "Zr80": [0.26, 2.06, 0.53], "Zr81": [7.96, 0.06, 10.62], "Zr82": [11.11, 0.8, 8.26], "Zr83": [11.08, 8.49, 2.81], "Zr84": [0.84, 6.49, 8.65], "Zr85": [8.92, 6.85, 10.73], "Zr86": [10.99, 9.47, 10.43], "Zr87": [6.07, 3.49, 9.68], "Zr88": [9.68, 0.8, 2.75], "Zr89": [4.27, 6.28, 7.85], "Zr90": [3.67, 3.69, 4.51], "Zr91": [6.09, 0.3, 7.6], "Zr92": [0.67, 5.75, 0.69], "Zr93": [7.34, 8.83, 2.36], "Zr94": [0.93, 0.61, 4.47], "Zr95": [1.55, 3.49, 7.53], "Zr96": [9.26, 9.5, 5.44], "Zr97": [7.84, 6.55, 7.5], "Zr98": [3.29, 3.73, 0.51], "Zr99": [2.96, 0.88, 6.88], "Zr100": [2.69, -0.08, 9.9], "Zr101": [9.7, 3.31, 5.79], "Zr102": [1.42, 8.63, 6.53], "Zr103": [9.01, 5.92, 2.86], "Zr104": [5.75, 6.85, 4.9], "Zr105": [2.85, 6.77, 3.14], "Zr106": [4.32, 9.78, 4.24], "Zr107": [0.25, 5.83, 4.84], "Ge108": [8.42, 3.24, 0.89]}}, "gap_in_hse06_ev": 5.26, "gap_in_r2scan_ev": 4.09, "levels": [{"charges": "+1/0", "above_valence_edge_in_hse06_ev": 0.99, "below_conduction_edge_in_hse06_ev": 4.27, "above_valence_edge_in_r2scan_ev": 0.33, "notes_on_hse06": ["Here the spin changes on the atoms beside the Ge, and hardly on the Ge itself."]}, {"charges": "0/−1", "above_valence_edge_in_hse06_ev": 4.32, "below_conduction_edge_in_hse06_ev": 0.94, "above_valence_edge_in_r2scan_ev": 3.44}, {"charges": "−1/−2", "above_valence_edge_in_hse06_ev": 2.48, "below_conduction_edge_in_hse06_ev": 2.78, "above_valence_edge_in_r2scan_ev": 1.7}, {"charges": "0/−2", "above_valence_edge_in_hse06_ev": 3.4, "below_conduction_edge_in_hse06_ev": 1.86, "above_valence_edge_in_r2scan_ev": 2.57}], "vertical_levels": [{"from_charge": "+1", "to_charge": "0", "above_valence_edge_in_hse06_ev": 2.48, "below_conduction_edge_in_hse06_ev": 2.78}, {"from_charge": "−1", "to_charge": "0", "above_valence_edge_in_hse06_ev": 0.98, "below_conduction_edge_in_hse06_ev": 4.28}, {"from_charge": "−1", "to_charge": "−2", "above_valence_edge_in_hse06_ev": 3.96, "below_conduction_edge_in_hse06_ev": 1.3}, {"from_charge": "−2", "to_charge": "−1", "above_valence_edge_in_hse06_ev": 1.17, "below_conduction_edge_in_hse06_ev": 4.08}], "u_by_charge_in_hse06_ev": {"−1": -1.84}, "states_in_hse06": [{"charge": "+1", "unpaired_electrons": 1, "carriers": "on or beside the defect", "lowest_of_the_charges_tried_at_fermi_levels": "below 0.99 eV", "formation_energy_in_r2scan_ev": 5.99, "correction_included_in_hse06_ev": -0.03, "bonds_of_the_added_Ge": "O at 1.82, O at 1.85, O at 1.85, O at 1.87, O at 1.91, O at 2.22 Å", "atoms_with_most_spin": [{"atom": "O33", "spin": 0.72, "from_the_added_atom_angstrom": 1.9, "bonds": "Ge at 1.91, Zr at 2.38, Zr at 2.42 Å"}, {"atom": "O32", "spin": 0.24, "from_the_added_atom_angstrom": 2.2, "bonds": "Zr at 2.19, Ge at 2.22, Zr at 2.25, Zr at 2.26 Å"}], "other_minima": [{"uncorrected_energy_over_this_in_hse06_ev": 0.84, "unpaired_electrons": 1}], "unpaired_electrons_tried_in_either_method": [1], "starts": {"HSE06": 3, "r²SCAN": 10}, "largest_force_ev_per_angstrom": 0.026, "relaxed_positions_of_atoms_that_moved_over_0.15_angstrom": {"O3": [2.68, 1.82, 3.99], "O5": [9.91, 2.9, 10.48], "O7": [5.16, 0.34, 3.26], "O10": [4.31, 2.63, 10.02], "O11": [0.38, 1.26, 2.34], "O12": [7.91, 1.64, 3.01], "O13": [2.48, 1.53, 0.54], "O15": [4.66, 7.37, 9.74], "O20": [2.6, 5.33, 1.54], "O27": [7.12, 6.67, 3.17], "O32": [9.73, 5.47, 0.68], "O33": [9.7, 3.59, 1.85], "O38": [9.47, 1.06, 0.86], "O41": [6.88, 10.29, 9.2], "O42": [8.53, 9.99, 3.51], "O48": [4.39, 9.73, 10.88], "O52": [2.89, 10.22, 2.85], "O58": [7.3, 7.41, 9.29], "O62": [7.33, 2.22, 10.97], "O64": [6.97, 10.08, 0.83], "O66": [7.45, 4.67, 1.7], "O69": [3.99, 3.02, 2.25], "O71": [7.95, 4.58, 10.16], "O72": [5.03, 4.82, 0.16], "Zr75": [6.75, 1.2, 4.45], "Zr77": [6.16, 8.7, 10.37], "Zr78": [9.67, 4.22, 8.92], "Zr79": [3.53, 1.01, 2.28], "Zr80": [0.09, 2.05, 0.52], "Zr81": [8.1, 0.22, 10.78], "Zr88": [9.65, 0.62, 2.85], "Zr103": [9.01, 5.72, 2.74], "Ge108": [8.39, 3.72, 0.46]}}, {"charge": "0", "unpaired_electrons": 0, "lowest_of_the_charges_tried_at_fermi_levels": "above 0.99 eV and below 3.40 eV", "formation_energy_in_r2scan_ev": 6.33, "bonds_of_the_added_Ge": "O at 1.83, O at 1.85, O at 1.87, O at 1.92, O at 1.92, O at 2.16 Å", "unpaired_electrons_tried_in_either_method": [0], "starts": {"HSE06": 2, "r²SCAN": 11}, "largest_force_ev_per_angstrom": 0.015, "relaxed_positions_of_atoms_that_moved_over_0.15_angstrom": {"O3": [2.66, 1.82, 4.04], "O5": [9.97, 2.88, 10.44], "O10": [4.35, 2.67, 10.01], "O11": [0.46, 1.19, 2.34], "O12": [7.79, 1.55, 2.96], "O15": [4.66, 7.3, 9.74], "O20": [2.61, 5.33, 1.54], "O25": [10.84, 9.78, 1.46], "O32": [9.72, 5.49, 0.7], "O33": [9.68, 3.1, 1.84], "O38": [9.51, 0.82, 0.74], "O41": [6.85, 10.23, 9.16], "O42": [8.55, 10.0, 3.48], "O48": [4.38, 9.67, 10.81], "O52": [2.86, 10.19, 2.86], "O62": [7.4, 2.2, 10.98], "O66": [7.52, 4.65, 1.77], "O69": [3.95, 3.03, 2.28], "O72": [5.08, 4.8, 0.21], "Zr75": [6.7, 1.19, 4.46], "Zr77": [6.17, 8.65, 10.36], "Zr78": [9.67, 4.21, 8.92], "Zr79": [3.45, 1.03, 2.32], "Zr80": [0.07, 2.08, 0.54], "Zr81": [8.06, 0.21, 10.73], "Zr103": [9.03, 5.77, 2.74], "Ge108": [8.52, 3.69, 0.56]}}, {"charge": "−1", "unpaired_electrons": 1, "carriers": "on or beside the defect", "formation_energy_in_r2scan_ev": 9.76, "correction_included_in_hse06_ev": 0.14, "bonds_of_the_added_Ge": "O at 1.78, O at 1.80, O at 1.80 Å", "atoms_with_most_spin": [{"atom": "Ge108", "spin": 0.53}, {"atom": "O66", "spin": 0.11, "from_the_added_atom_angstrom": 1.8, "bonds": "Ge at 1.80, Zr at 2.12, Zr at 2.18 Å"}], "other_minima": [{"uncorrected_energy_over_this_in_hse06_ev": 0.05, "unpaired_electrons": 1}], "unpaired_electrons_tried_in_either_method": [1], "starts": {"HSE06": 2, "r²SCAN": 13}, "largest_force_ev_per_angstrom": 0.021, "relaxed_positions_of_atoms_that_moved_over_0.15_angstrom": {"O1": [10.86, 10.27, 6.64], "O3": [2.58, 1.9, 4.13], "O4": [1.95, 10.39, 7.95], "O5": [10.25, 2.49, 10.09], "O10": [4.09, 3.4, 9.7], "O11": [0.51, 1.15, 2.33], "O12": [7.68, 1.71, 2.96], "O13": [2.95, 1.52, 0.44], "O14": [1.13, 3.73, 0.44], "O18": [2.43, 5.34, 7.76], "O19": [7.46, 0.08, 6.31], "O24": [10.06, 2.52, 7.6], "O31": [9.85, 10.75, 9.19], "O33": [9.72, 3.09, 2.04], "O38": [9.13, 0.98, 0.87], "O39": [6.09, 2.45, 7.67], "O41": [6.83, 9.84, 9.06], "O42": [8.45, 10.19, 3.58], "O43": [9.94, 7.77, 4.5], "O52": [2.85, 10.27, 2.97], "O60": [3.01, 7.88, 7.44], "O61": [0.63, 0.34, 10.41], "O62": [6.87, 1.52, 9.8], "O66": [7.46, 4.56, 2.25], "O71": [7.91, 4.38, 10.07], "Zr75": [6.65, 1.14, 4.64], "Zr79": [3.41, 1.13, 2.41], "Zr80": [-0.08, 2.14, 0.53], "Zr82": [11.11, 1.01, 8.47], "Zr84": [0.67, 6.41, 8.63], "Zr91": [6.11, 0.46, 7.93], "Zr100": [2.71, -0.12, 10.05], "Zr102": [1.42, 8.75, 6.69], "Ge108": [7.99, 2.94, 1.67]}}, {"charge": "−2", "unpaired_electrons": 0, "carriers": "on or beside the defect", "lowest_of_the_charges_tried_at_fermi_levels": "above 3.40 eV", "formation_energy_in_r2scan_ev": 11.46, "correction_included_in_hse06_ev": 0.43, "bonds_of_the_added_Ge": "O at 1.87, O at 1.87, O at 1.92 Å", "unpaired_electrons_tried_in_either_method": [0, 2], "starts": {"HSE06": 1, "r²SCAN": 20}, "largest_force_ev_per_angstrom": 0.011, "relaxed_positions_of_atoms_that_moved_over_0.15_angstrom": {"O1": [10.85, 10.27, 6.64], "O3": [2.59, 1.89, 4.13], "O4": [1.95, 10.39, 7.95], "O5": [10.22, 2.49, 10.08], "O10": [4.09, 3.37, 9.69], "O11": [0.52, 1.15, 2.33], "O12": [7.73, 1.62, 3.0], "O13": [2.96, 1.51, 0.43], "O14": [1.12, 3.72, 0.44], "O18": [2.44, 5.34, 7.77], "O19": [7.46, 0.08, 6.29], "O24": [10.06, 2.53, 7.6], "O25": [10.82, 9.8, 1.53], "O31": [9.8, 10.77, 9.16], "O33": [9.61, 2.96, 1.97], "O38": [9.35, 0.76, 0.81], "O39": [6.0, 2.46, 7.63], "O41": [6.83, 9.86, 9.1], "O42": [8.5, 10.1, 3.57], "O43": [9.97, 7.76, 4.56], "O52": [2.85, 10.25, 2.97], "O60": [2.99, 7.88, 7.46], "O61": [0.63, 0.35, 10.38], "O62": [6.91, 1.52, 9.66], "O66": [7.44, 4.52, 2.21], "O71": [7.89, 4.41, 10.04], "Zr75": [6.66, 1.15, 4.62], "Zr79": [3.4, 1.12, 2.4], "Zr80": [-0.13, 2.14, 0.54], "Zr82": [11.08, 1.0, 8.47], "Zr84": [0.66, 6.44, 8.65], "Zr91": [6.12, 0.46, 7.92], "Zr96": [9.31, 9.51, 5.59], "Zr100": [2.7, -0.12, 10.05], "Zr102": [1.41, 8.76, 6.71], "Zr103": [9.02, 5.76, 2.72], "Ge108": [7.8, 2.82, 1.51]}}]}